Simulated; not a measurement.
{"formula": "AsP", "space_group": "R-3m", "property": "lattice thermal conductivity", "of": {"temperature_K": 300}, "method": {"name": "the phonons' Boltzmann equation with three-phonon, four-phonon and isotope scattering but none by electrons, and wave-like tunnelling between branches, on forces from r²SCAN+rVV10", "program": "The DFT code, phono3py 4.13 and FourPhonon 1.3, with our own scripts for the force constants", "known_error": "In our test on six metals, against the lattice's part in published calculations that have the electrons' scattering, three came within 15% and three were about 2 to 4 times too high, and four carbides and nitrides that we checked for their high values were 4 to 9 times too high."}, "notes": ["The conductivity is a mean over directions, for the perfect lattice as it is at 0 K, whether or not that survives to this temperature.", "The force constants were fitted to the forces in 108 randomly displaced supercells, without the long-range forces of Born charges, which need a gap.", "Across weak bonds the value is the least sure: in three layered crystals, other random supercells moved it by 11 to 24%, and the ratio of the best direction to the worst by up to 37%.", "The strongest bonds set the cubic forces' share, which says little of a loosely held atom.", "The carriers' medians are weighted by the heat that each mode carries, and that of the free path needn't be the product of the other two. These medians follow whichever modes still carry the heat, so more scattering can raise them.", "The carriers' speed along a direction is only its part that way, and the figures that name no direction are of the mean.", "Branches are counted from the lowest at each wavevector.", "The phonons' mesh has 3,969 wavevectors, and a listed mode's share of the heat is that of all its equivalent wavevectors together. The modes nearest Γ also stand for the longer waves that the mesh misses, so their shares, and those of the lowest frequencies, depend on the mesh. The four-phonon rates are sampled at random, so the lifetime and share of a mode that is scattered mostly that way can be far off.", "The grains' walls are taken to scatter every phonon. The values by axis within one grain include tunnelling.", "The heat capacity and the diffusivity too are the vibrations' alone.", "The supercells' electrons are smeared by 0.2 eV, which weakens any anomaly that comes from the Fermi surface.", "Wavevectors q are in the reciprocal axes of the conventional cell."], "caution": "Some of these results are doubtful; see the notes after them.", "values": {"conductivity_W_per_m_K": 21, "conductivity_by_axis_W_per_m_K": {"a": 30, "b": 30, "c": 1.4}, "isotopically_pure_conductivity_W_per_m_K": 21, "conductivity_in_100_nm_grains_W_per_m_K": 13, "conductivity_by_axis_within_one_100_nm_grain_W_per_m_K": {"a": 19, "b": 19, "c": 0.67}, "frequency_below_which_heat_is_carried_in_100_nm_grains_cm-1": {"50%": 104, "90%": 157}, "percent_of_heat_by_the_lowest_three_branches_in_100_nm_grains": 63, "lattice_thermal_diffusivity_mm2_per_s": 11, "isochoric_heat_capacity_MJ_per_m3_K": 1.84, "heat_carriers": {"median_free_path_nm": 55, "median_speed_km_per_s": 2.5, "median_lifetime_ps": 19, "percent_of_heat_capacity_that_carries_half_the_heat": 4.7}, "heat_carriers_along_the_best_direction": {"median_speed_km_per_s": 2.2, "median_lifetime_ps": 19, "percent_of_heat_capacity_that_carries_half_the_heat": 3.2}, "heat_carriers_along_the_worst_direction": {"median_speed_km_per_s": 0.95, "median_lifetime_ps": 56, "percent_of_heat_capacity_that_carries_half_the_heat": 0.12}, "frequency_below_which_heat_is_carried_cm-1": {"50%": 91, "90%": 140}, "percent_of_heat_by_frequency_cm-1": {"0 to 50": 20, "50 to 100": 36, "100 to 150": 36, "150 to 200": 1, "200 to 250": 0, "250 to 300": 2, "over 300": 5}, "percent_of_heat_by_branch": {"1": 19, "2": 20, "3": 31, "4": 6, "5": 12, "6": 5, "7 to 12": 6}, "modes_that_carry_the_most_heat": [{"branch": 3, "at": "q = (1/21, 0, 0)", "equivalent_wavevectors": 6, "frequency_cm-1": 31, "speed_km_per_s": 6.0, "lifetime_ps": 78, "percent_of_heat": 2.1}, {"branch": 3, "at": "q = (0, 1/21, 1/3)", "equivalent_wavevectors": 6, "frequency_cm-1": 31, "speed_km_per_s": 5.7, "lifetime_ps": 90, "percent_of_heat": 2.0}, {"branch": 2, "at": "q = (1/21, 0, 0)", "equivalent_wavevectors": 6, "frequency_cm-1": 20, "speed_km_per_s": 3.8, "lifetime_ps": 98, "percent_of_heat": 1.1}, {"branch": 3, "at": "q = (1/21, 0, 1/3)", "equivalent_wavevectors": 6, "frequency_cm-1": 34, "speed_km_per_s": 5.8, "lifetime_ps": 45, "percent_of_heat": 1.0}, {"branch": 3, "at": "q = (1/21, 1/21, 1/3)", "equivalent_wavevectors": 12, "frequency_cm-1": 54, "speed_km_per_s": 5.6, "lifetime_ps": 26, "percent_of_heat": 0.9}, {"branch": 2, "at": "q = (1/21, 0, 1/3)", "equivalent_wavevectors": 6, "frequency_cm-1": 19, "speed_km_per_s": 3.5, "lifetime_ps": 100, "percent_of_heat": 0.9}, {"branch": 3, "at": "q = (0, 1/21, 2/3)", "equivalent_wavevectors": 6, "frequency_cm-1": 33, "speed_km_per_s": 5.1, "lifetime_ps": 55, "percent_of_heat": 0.8}, {"branch": 3, "at": "q = (1/21, 1/21, 2/3)", "equivalent_wavevectors": 12, "frequency_cm-1": 56, "speed_km_per_s": 5.3, "lifetime_ps": 24, "percent_of_heat": 0.7}], "heat_capacity_weighted_anharmonic_linewidth_percent_of_frequency": 0.6, "cubic_forces_at_classical_thermal_displacements_percent_of_harmonic": 17, "four_phonon_percent_of_heat_carrying_phonons_scattering": 17, "tunnelling_percent_of_conductivity": 0}, "structure": {"cell": {"a": 3.534, "c": 22.62}, "sites": [["As", "6c", 0, 0, 0.0962], ["P", "6c", 0, 0, 0.3743]], "relaxed_in": "r²SCAN+rVV10", "starting_structure": "a calculated one from the Alexandria database"}, "ground_state": {"method": "r²SCAN+rVV10", "program": "dft", "energy_above_hull_meV_per_atom": 47, "magnetic_order": "none"}, "notes_on_the_results": {"notes": ["In r²SCAN+rVV10 the crystal has no gap, or one of under 0.1 eV. Heat that electrons carry, which is most of a good metal's, is left out, and so is their scattering of phonons. In our test, InAs, InSb and black phosphorus, whose calculated gaps are under 0.1 eV, came within 13% of their measured conductivities. Cu, TiC and θ-TaN came within 15% of the lattice's part in published calculations that have that scattering, but W was 4 times as high. Al was about 2 to 3.5 times as high as published even without it. TiN, HfN, TaC and NbC, which were checked for their high values, were 4 to 9 times as high as published lattice parts.", "The conductivity would be 31% higher without four-phonon scattering, and 13% lower in the relaxation-time approximation.", "Our own correction for the longest sound waves, which phono3py's mesh samples poorly, gives 4% of the conductivity.", "By the fitted force constants, the lowest optical mode at Γ is 89 cm⁻¹, moving the atoms mostly perpendicular to c, with 72% of its kinetic energy on As and 28% on P; and the lowest mode of the waves that double the cell, at q = (0, 0, 3/2), is 24 cm⁻¹, moving the atoms mostly perpendicular to c, with 70% of its kinetic energy on As and 30% on P. Under 40 cm⁻¹ the fit can be off by tens of cm⁻¹, and can hide a weak instability. A mode can be low because its atoms are heavy, so these shares needn't show which atom is held most loosely.", "A separate calculation of its harmonic spectrum, by frozen waves, found no imaginary mode at its own wavevectors.", "The remaining notes are on the crystal's structure and ground state.", "Another structure of this formula, one from the Materials Project in space group C2/m, lies 22 meV per atom below the crystal."]}, "run_times": {"this_property": ["Drawing of randomly displaced supercells: 1 s on 4 vCPUs (Intel Xeon).", "r²SCAN+rVV10 single point, 112 runs: from 5 s (20 atoms, 36 k-points) to 2.1 min (32 atoms, 72 k-points) on 16 vCPUs, summing to 32 min.", "phono3py and FourPhonon, phonon Boltzmann transport with three-phonon scattering and randomly sampled four-phonon processes, after a fit of force constants to given forces (4 atoms, 3,969 three-phonon q-points): 4.7 min on 16 vCPUs (AMD EPYC).", "Together these used 9.8 vCPU-hours."]}}